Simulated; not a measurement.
{"formula": "Zn2Ga8Al", "space_group": "C2/m", "property": "plasma frequency and Fermi velocity", "method": {"name": "r²SCAN", "program": "The DFT code and BoltzTraP2 26.3.1", "known_error": "In our tests on 28 metals, its plasma frequencies missed the measured ones by 13% in the median and were mostly too high, most of all in the magnets Fe and FeSn, at 1.7 and 2.6 times the measured."}, "notes": ["BoltzTraP2 interpolated the bands from 6301 irreducible k-points. The sums over the Fermi surface are at 300 K, without spin–orbit coupling. The plasma frequency is Drude's, unscreened. All electrons are taken to have one mean free path λ, which isn't calculated. Correlations that make electrons heavier are left out."], "values": {"plasma_frequency_eV": 6.32, "rms_fermi_velocity_1e5_m_per_s": 9.58, "resistivity_times_mean_free_path_1e-16_ohm_m2": 12.6, "lowest_plasma_frequency_eV": 5.16, "highest_plasma_frequency_eV": 7.85, "resistivity_times_mean_free_path_along_best_axis_1e-16_ohm_m2": 8.67, "resistivity_times_mean_free_path_along_worst_axis_1e-16_ohm_m2": 17.4}, "structure": {"cell": {"a": 10.766, "b": 8.223, "c": 4.663, "beta": 97.42}, "sites": [["Zn", "4i", 0.1266, 0, 0.5624], ["Ga", "4i", 0.2505, 0, 0.1416], ["Ga", "4i", 0.3765, 0, 0.6952], ["Ga", "8j", 0.0703, 0.2858, 0.7796], ["Al", "2a", 0, 0, 0]], "relaxed_in": "r²SCAN", "starting_structure": "a calculated one from the Alexandria database"}, "ground_state": {"method": "r²SCAN", "program": "dft", "energy_above_hull_meV_per_atom": 102, "magnetic_order": "none"}, "notes_on_the_results": {"notes": ["The plasma frequency is 7.85 eV at 31° from the normal to the ab plane, 5.61 along b and 5.16 at 9° from [10−1], with a root mean square of 6.32. On their own k-mesh, these sums have 0.31 states per eV and atom at the Fermi level.", "The resistivity times λ is 8.67 × 10⁻¹⁶ Ω m² at 31° from the normal to the ab plane, 15.2 along b and 17.4 at 9° from [10−1], with a harmonic mean of 12.6."]}, "run_times": {"this_property": ["r²SCAN single point with band energies, 11 runs (11 atoms, 252 k-points): from 11 s (bands at 113 k-points) to 58 s (bands at 2,101 k-points) on 16 vCPUs (AMD EPYC), summing to 5.4 min.", "BoltzTraP2, band interpolation and Boltzmann transport, 4 runs (11 atoms, 6 bands): from 8 s (113 irreducible k-points) to 27 s (2,114 irreducible k-points) on 4 vCPUs (AMD EPYC), summing to 58 s.", "BoltzTraP2, band interpolation and Boltzmann transport (11 atoms, 6 bands, 6,301 irreducible k-points): 2.6 min on 32 vCPUs (AMD EPYC).", "Together these used 2.9 vCPU-hours."]}}